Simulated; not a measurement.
{"formula": "MgGa4Al4", "space_group": "I4/mmm", "property": "optical response and colour of a metal", "method": {"name": "r²SCAN", "program": "dft", "known_error": "In our tests on 21 metals, its reflectance near 633 nm missed the measured one by 4 percentage points in the median, but by 19 to 28 in copper, TiN and AuAl₂, and in an earlier test by 38 in VN."}, "notes": ["The spectrum is that of independent particles, without local fields or spin–orbit coupling. The free electrons' damping isn't calculated, but taken as 0.1 eV. The transitions between bands are smeared by 0.1 eV, and their lifetimes, which would smooth peaks and dips, are left out.", "A reflectance is a flat surface's at normal incidence, and the colour is that of its mirror reflection in daylight. They and ε are means over polarisations. The film is free-standing and has that mean ε, and the sunlight is AM1.5G. The sphere is far smaller than the wavelength, and a value for a range is a mean over photon energy.", "The lowest plasmon is taken as the first energy at which ε₁ rises through zero with an ε₂ under 2, or under 5 if that zero is sharp. The strongest peak of energy loss can lie far higher. Over 8 eV ε₁ often grazes zero, so the plasmon can be many eV wide, and another zero could have counted. Its energy hasn't been tested against measurement."], "structure": {"cell": {"a": 8.445, "c": 4.303}, "sites": [["Mg", "2a", 0, 0, 0], ["Ga", "8i", 0.3313, 0, 0], ["Al", "8h", 0.3306, 0.3306, 0]], "relaxed_in": "r²SCAN", "starting_structure": "a calculated one from the Alexandria database"}, "values": {"unscreened_plasma_energy_of_free_electrons_eV": 10.19, "least_unscreened_plasma_energy_over_polarisations_eV": 9.85, "polarisation_of_plasmon_and_onset": "none, as they are those of the mean ε", "lowest_plasmon_eV": 14.42, "interband_onset_eV": null, "reflectance_percent": {"450 nm": 91, "550 nm": 91, "633 nm": 91, "650 nm": 90}, "permittivity_at_633_nm": {"ε1": -58, "ε2": 25}, "interband_ε2": {"0.5 eV": 197, "0.75 eV": 134, "1 eV": 67, "1.25 eV": 47, "1.5 eV": 52, "2 eV": 22, "3 eV": 6.5, "5 eV": 1.1}, "plasmonic_quality_−ε1/ε2_at_633_nm": 2.3, "colour_CIELAB": {"L*": 96, "a*": 0, "b*": 0, "C*": 0}, "sunlight_absorbed_by_an_opaque_piece_percent": 10, "daylight_through_a_10_nm_film_percent": 8, "width_of_hyperbolic_range_eV": 0.0, "absorption_of_a_small_sphere_in_water_um2_per_um3": {"400 to 700 nm": 2.5, "700 to 1350 nm": 0.89}, "mean_interband_ε2_from_800_to_2500_nm": 90}, "ground_state": {"method": "r²SCAN", "program": "dft", "energy_above_hull_meV_per_atom": 116, "magnetic_order": "none"}, "notes_on_the_results": {"notes": ["The free electrons' plasma energy is 10.19 eV (9.9 across c and 10.8 along c). With the transitions between bands, the lowest plasmon lies at 14.42 eV, where the mean ε₁ rises through zero and ε₂, with the free electrons' part, is 0.04.", "The mean ε₂ of the transitions between bands is already over 1 at 0.3 eV, the lowest energy that is looked at, so no onset is given. A clear window, in which it stays under 1 just above the plasmon, is looked for only where the plasmon lies under 5 eV.", "At 633 nm, depending on the polarisation, it reflects 89% across c and 95% along c, a contrast of 6 points.", "Between 0.5 and 5 eV, a small sphere of it in water absorbs with its most prominent peak at 1.48 eV, where its cross-section for each volume is 1.4 μm² per μm³ and ε is −44 + 62i for the polarisation that absorbs most. By 5 eV that cross-section has risen further, to 22. The sphere's plasmon needs ε₁ near −3.5 and a small ε₂."]}, "run_times": {"this_property": ["r²SCAN single point with independent-particle optics (9 atoms, 375 k-points, 86 bands, k·p interpolation between the k-points): 3.2 min on 4 vCPUs (Intel Xeon)."]}}